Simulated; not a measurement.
{"formula": "NaGaSi2O6", "space_group": "C2/c", "property": "phonon spectrum", "method": {"name": "harmonic phonons by finite displacements in r²SCAN", "program": "The DFT code for the forces and phonopy 4.13 for the interpolation, with our own scripts for the force constants and sums", "known_error": "In our tests of r²SCAN on insulators without moments, the highest optical frequency at Γ, without any longitudinal shift, was typically 1.3% from the measured one (91 crystals) and the entropy at 298 K 1.2% (62), with nine in ten within about 6 and 4%, but one soft polar mode was 30% too low."}, "notes": ["The force constants are from frozen waves at 6 distinct wavevectors, on a superlattice that is at least 10 Å across.", "The LO–TO splitting is from Born charges and ε∞ found by perturbation theory with r²SCAN.", "The optical frequencies at Γ are without the shift of the longitudinal modes.", "The sums over the modes are given whether or not the crystal survives to each temperature, and leave out anharmonicity and thermal expansion.", "An instability between the calculated wavevectors could be missed, as could a weak one to a uniform strain.", "The Debye temperature is that of a Debye spectrum with the same mean frequency, and can lie far from the usual one, which rests on the sound waves.", "The dispersion's lines are in the reciprocal axes of the conventional cell, and run from Γ up to the wave that doubles the primitive cell. A point with * is interpolated, which is least sure for the lowest branches, and can make a real mode imaginary. At ζ = 0 the longitudinal modes have their shift for that direction.", "Wavevectors q are in the reciprocal axes of the conventional cell.", "The remaining notes are on the crystal's structure and ground state.", "The gap in r²SCAN is typically 20 to 30% too narrow, by our tests."], "structure": {"cell": {"a": 9.566, "b": 8.696, "c": 5.277, "beta": 107.73}, "sites": [["Na", "4e", 0, 0.2001, 0.25], ["Ga", "4e", 0, 0.5976, 0.25], ["Si", "8f", 0.2087, 0.0913, 0.7668], ["O", "8f", 0.1121, 0.4215, 0.1341], ["O", "8f", 0.1408, 0.2592, 0.6965], ["O", "8f", 0.1472, 0.0098, 0.9914]], "relaxed_in": "r²SCAN", "starting_structure": "a measured one from the Crystallography Open Database"}, "values": {"has_imaginary_modes": false, "highest_frequency_cm-1": 1168, "optical_frequencies_at_gamma_cm-1": [120, 134, 136, 156, 169, 177, 187, 194, 197, 208, 218, 229, 237, 253, 253, 275, 278, 286, 290, 301, 322, 327, 349, 356, 369, 373, 375, 381, 394, 398, 400, 452, 463, 465, 497, 506, 532, 537, 544, 558, 560, 639, 682, 743, 768, 843, 873, 874, 973, 975, 977, 1015, 1030, 1034, 1039, 1053, 1062], "highest_longitudinal_frequency_at_gamma_cm-1": 1168, "frequencies_at_zone_boundary_cm-1": {"q = (1, 0, 0)": [78, 114, 126, 136, 141, 141, 156, 159, 168, 194, 195, 205, 222, 225, 240, 240, 254, 263, 264, 277, 291, 303, 312, 316, 320, 327, 359, 359, 375, 383, 385, 387, 400, 432, 440, 448, 457, 497, 504, 528, 530, 544, 558, 580, 664, 693, 755, 757, 851, 884, 889, 974, 974, 987, 999, 1011, 1016, 1052, 1087, 1145], "q = (1/2, 1/2, 0)": [83, 90, 107, 123, 148, 148, 151, 157, 159, 184, 184, 208, 217, 220, 225, 248, 250, 262, 266, 283, 297, 299, 302, 312, 322, 348, 353, 361, 373, 376, 387, 396, 401, 413, 437, 464, 481, 489, 522, 528, 537, 548, 554, 574, 654, 680, 750, 763, 845, 882, 934, 949, 977, 977, 997, 1019, 1049, 1053, 1066, 1142], "q = (1/2, 1/2, 1/2)": [87, 123, 137, 143, 144, 159, 159, 180, 194, 197, 215, 215, 223, 226, 232, 248, 261, 267, 280, 292, 298, 300, 315, 318, 324, 326, 346, 349, 367, 375, 380, 385, 431, 433, 440, 442, 479, 491, 492, 505, 556, 561, 570, 580, 678, 681, 709, 709, 860, 862, 924, 925, 996, 1013, 1029, 1032, 1052, 1062, 1077, 1088], "q = (0, 0, 1/2)": [107, 107, 121, 121, 152, 152, 163, 163, 206, 206, 216, 216, 229, 229, 236, 236, 273, 273, 284, 284, 300, 300, 317, 317, 322, 322, 339, 339, 347, 347, 403, 403, 428, 428, 445, 445, 478, 478, 513, 513, 553, 553, 587, 587, 688, 688, 697, 697, 865, 865, 926, 926, 1011, 1011, 1017, 1017, 1056, 1056, 1087, 1087], "q = (1, 0, 1/2)": [131, 131, 150, 150, 162, 162, 166, 166, 183, 183, 211, 211, 221, 221, 262, 262, 268, 268, 285, 285, 304, 304, 312, 312, 325, 325, 335, 335, 349, 349, 396, 396, 436, 436, 454, 454, 467, 467, 510, 510, 557, 557, 572, 572, 663, 663, 718, 718, 865, 865, 921, 921, 990, 990, 1044, 1044, 1063, 1063, 1076, 1076]}, "dispersion_cm-1": {"(ζ, 0, 0)": {"ζ = 0": [0, 0, 0, 120, 135, 139, 157, 169, 177, 187, 194, 197, 208, 218, 229, 238, 253, 254, 276, 278, 286, 301, 322, 327, 349, 353, 356, 369, 373, 375, 391, 398, 400, 405, 452, 463, 465, 497, 506, 535, 537, 544, 558, 560, 652, 682, 743, 768, 843, 873, 959, 973, 977, 983, 1015, 1030, 1034, 1053, 1062, 1100], "ζ = 1/2*": [69, 76, 113, 127, 130, 146, 152, 153, 168, 188, 194, 203, 204, 225, 231, 244, 258, 259, 266, 278, 291, 297, 306, 328, 343, 345, 361, 362, 373, 379, 386, 396, 400, 420, 431, 455, 474, 495, 506, 528, 538, 540, 562, 569, 664, 680, 747, 765, 844, 883, 932, 967, 976, 988, 998, 1020, 1025, 1051, 1078, 1127], "ζ = 1": [78, 114, 126, 136, 141, 141, 156, 159, 168, 194, 195, 205, 222, 225, 240, 240, 254, 263, 264, 277, 291, 303, 312, 316, 320, 327, 359, 359, 375, 383, 385, 387, 400, 432, 440, 448, 457, 497, 504, 528, 530, 544, 558, 580, 664, 693, 755, 757, 851, 884, 889, 974, 974, 987, 999, 1011, 1016, 1052, 1087, 1145]}, "(0, ζ, 0)": {"ζ = 0": [0, 0, 0, 120, 134, 135, 157, 169, 177, 187, 194, 207, 208, 218, 237, 246, 253, 253, 275, 283, 286, 290, 301, 322, 327, 349, 356, 369, 373, 381, 394, 395, 400, 404, 452, 465, 475, 506, 525, 533, 537, 544, 558, 594, 639, 682, 745, 768, 849, 873, 874, 973, 975, 977, 1015, 1034, 1039, 1040, 1062, 1168], "ζ = 1/2*": [63, 90, 127, 129, 137, 138, 152, 163, 165, 170, 199, 202, 211, 225, 227, 248, 252, 264, 273, 275, 289, 296, 311, 315, 325, 336, 351, 367, 372, 376, 389, 391, 399, 415, 447, 461, 481, 485, 522, 527, 533, 548, 557, 585, 652, 689, 750, 763, 850, 877, 881, 975, 975, 984, 1003, 1025, 1029, 1059, 1060, 1160], "ζ = 1": [78, 114, 126, 136, 141, 141, 156, 159, 168, 194, 195, 205, 222, 225, 240, 240, 254, 263, 264, 277, 291, 303, 312, 316, 320, 327, 359, 359, 375, 383, 385, 387, 400, 432, 440, 448, 457, 497, 504, 528, 530, 544, 558, 580, 664, 693, 755, 757, 851, 884, 889, 974, 974, 987, 999, 1011, 1016, 1052, 1087, 1145]}, "(0, 0, ζ)": {"ζ = 0": [0, 0, 0, 120, 135, 135, 157, 169, 177, 187, 194, 197, 208, 218, 229, 238, 253, 265, 275, 278, 286, 301, 301, 322, 327, 349, 356, 369, 373, 375, 382, 398, 400, 404, 463, 465, 497, 506, 532, 537, 544, 558, 560, 566, 639, 682, 743, 768, 843, 873, 885, 973, 977, 1015, 1028, 1030, 1034, 1053, 1062, 1107], "ζ = 1/4*": [66, 69, 121, 123, 132, 157, 169, 184, 191, 195, 197, 208, 215, 217, 222, 254, 256, 256, 274, 279, 296, 300, 303, 314, 320, 339, 341, 349, 360, 389, 391, 400, 407, 416, 438, 478, 490, 502, 518, 523, 550, 550, 565, 585, 648, 680, 729, 740, 853, 878, 891, 960, 991, 1016, 1017, 1025, 1048, 1058, 1066, 1102], "ζ = 1/2": [107, 107, 121, 121, 152, 152, 163, 163, 206, 206, 216, 216, 229, 229, 236, 236, 273, 273, 284, 284, 300, 300, 317, 317, 322, 322, 339, 339, 347, 347, 403, 403, 428, 428, 445, 445, 478, 478, 513, 513, 553, 553, 587, 587, 688, 688, 697, 697, 865, 865, 926, 926, 1011, 1011, 1017, 1017, 1056, 1056, 1087, 1087]}}, "density_of_states": {"bin_width_cm-1": 100, "percent_of_modes": [2, 15, 19, 17, 10, 10, 3, 3, 4, 5, 10, 1]}, "mean_frequency_cm-1": 477, "mean_frequency_by_element_cm-1": {"Na": 205, "Ga": 232, "Si": 596, "O": 524}, "debye_temperature_of_the_mean_frequency_K": 916, "widest_gap_cm-1": 75, "branch_groups": [{"branches": 44, "range_cm-1": [0, 594], "kinetic_energy_percent": {"O": 58, "Si": 14, "Na": 14, "Ga": 14}}, {"branches": 4, "range_cm-1": [639, 768], "kinetic_energy_percent": {"Si": 54, "O": 45}}, {"branches": 12, "range_cm-1": [843, 1168], "kinetic_energy_percent": {"O": 71, "Si": 29}}], "zero_point_energy_meV_per_atom": 88.8, "vibrational_free_energy_meV_per_atom": {"50 K": 89, "100 K": 88, "200 K": 82, "298 K": 69, "600 K": 0, "1000 K": -144}, "vibrational_entropy_J_per_K_mol_atoms": {"50 K": 0.5, "100 K": 2.8, "200 K": 9.1, "298 K": 14.9, "600 K": 28.5, "1000 K": 40.2}, "isochoric_heat_capacity_J_per_K_mol_atoms": {"50 K": 1.5, "100 K": 5.8, "200 K": 12.5, "298 K": 16.5, "600 K": 21.8, "1000 K": 23.7}, "isochoric_specific_heat_at_298_K_J_per_g_K": 0.675, "mean_on_site_force_constant_N_per_m": {"Na": 64, "Ga": 277, "Si": 743, "O": 341}, "rms_displacement_along_one_axis_at_298_K_Å": {"Na": 0.107, "Ga": 0.063, "Si": 0.06, "O": 0.077}, "rms_displacement_along_one_axis_at_0_K_Å": {"Na": 0.064, "Ga": 0.036, "Si": 0.039, "O": 0.054}, "rms_displacement_by_axis_at_298_K_Å": {"Na": {"a": 0.132, "b": 0.092, "c": 0.107}, "Ga": {"a": 0.064, "b": 0.065, "c": 0.062}, "Si": {"a": 0.058, "b": 0.063, "c": 0.059}, "O": {"a": 0.075, "b": 0.08, "c": 0.076}}}, "ground_state": {"method": "r²SCAN", "program": "dft", "energy_above_hull_meV_per_atom": 0, "magnetic_order": "none"}, "notes_on_the_results": {"notes": ["The zone's boundary is listed only where a wave doubles the cell. The softest mode there has 46% of its kinetic energy on O, 22% on Na, 18% on Ga and 14% on Si."]}, "run_times": {"this_property": ["r²SCAN single point, 33 runs (20 atoms, 64 k-points): 17 to 33 s each on 4 vCPUs (AMD EPYC), summing to 12 min.", "r²SCAN single point, 108 runs (40 atoms, 32 k-points): 7 to 17 s each on 16 vCPUs (AMD EPYC), summing to 24 min.", "r²SCAN DFPT permittivity and Born charges with their ground state (20 atoms, 45 k-points, further k-points of its own for the field's response): 20 s on 4 vCPUs (AMD EPYC 9R45).", "phonopy, phonon spectrum and thermal properties from given force constants (20 atoms): 7 s on 4 vCPUs (AMD EPYC).", "phonopy, phonon density of states from given force constants (20 atoms): 5 s on 4 vCPUs (AMD EPYC).", "phonopy, phonon dispersion from given force constants (20 atoms): 2 s on 4 vCPUs (AMD EPYC).", "Together these used 7.3 vCPU-hours."]}}